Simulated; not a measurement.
{"formula": "Ba2SrSi6O12N2", "space_group": "P-3", "property": "orbital make-up of the electronic states", "method": {"name": "r²SCAN, with Löwdin's projections of the states", "program": "our DFT code", "known_error": "In our tests on 61 crystals, our DFT code and VASP agreed within 0.05 eV on a centre and 1 point on a share nine times in ten, but another choice of orbitals often changes a share by 10 to 60% of itself, and typically moves a centre by 0.1 eV, or by 0.3 for an early metal's d and 0.7 for a metal's p."}, "notes": ["Our DFT code projects the states on free atoms' orbitals, made orthogonal by Löwdin's method, and our own script averages over energy, so counts and shares are approximate.", "A shell's centre is the mean energy of the middle 80% of its filled states, over all its element's atoms, and its marks are the means around their 10% and 90% points. Its count includes its share of the bonds, so a formally empty shell has one too.", "What a shell has below the lowest energy that is counted, as in the 2s bands of N, O and F, is left out, so its count can be short.", "Energies are from the valence-band top, and states are counted down to −12 eV, or −17 for Ba 5p. A shell may have gaps between its marks, so its centre is a mean and needn't be a level. Weight in a distant band can pull a mark far out, and the centre too.", "The shares of the highest filled and the lowest empty state are means over any states that are degenerate with them. Those within 0.3 eV can differ, since a flatter band nearby can outweigh that state.", "The empty d shells of Ba and Sr are projected on for the shares, and not for the counts.", "The d shells of Ba and Sr are wide enough to take in part of the neighbours' states, so their weight in the filled states can be too high.", "These states are calculated without spin–orbit coupling, which would split Ba 5p.", "The remaining notes are on the crystal's structure and ground state.", "The gap in r²SCAN is typically 20 to 30% too narrow, by our tests."], "caution": "Some of these results are doubtful; see the notes after them.", "values": {"filled_shells": {"Ba 5p": {"electrons_per_atom": 5.9, "centre_eV": -10.35, "lower_mark_eV": -10.5, "upper_mark_eV": -9.9}, "Si 3p": {"electrons_per_atom": 1.0, "centre_eV": -4.59, "lower_mark_eV": -7.5, "upper_mark_eV": -1.6}, "O 2p": {"electrons_per_atom": 5.2, "centre_eV": -2.58, "lower_mark_eV": -6.4, "upper_mark_eV": -0.8}, "N 2p": {"electrons_per_atom": 4.7, "centre_eV": -3.17, "lower_mark_eV": -6.9, "upper_mark_eV": -0.2}}, "shares_within_0.3_eV_of_the_valence_band_top_percent": {"O 2p": 56, "N 2p": 37, "Ba 5d": 1, "Si 3p": 1, "Sr 4d": 1, "the rest": 3}, "shares_within_0.3_eV_of_the_conduction_band_bottom_percent": {"Sr 4d": 15, "O 2p": 5, "Si 3p": 3, "the rest": 76}, "shares_of_the_highest_filled_state_percent": {"O 2p": 66, "N 2p": 30, "Ba 5d": 1, "Si 3p": 1, "the rest": 2}, "shares_of_the_lowest_empty_state_percent": {"Sr 4d": 13, "O 2p": 3, "Si 3p": 2, "the rest": 81}}, "structure": {"cell": {"a": 7.452, "c": 6.468}, "sites": [["Ba", "2d", "1/3", "2/3", 0.1065], ["Sr", "1a", 0, 0, 0], ["Si", "6g", 0.172, 0.4029, 0.6171], ["O", "6g", 0.0203, 0.324, 0.412], ["O", "6g", 0.0579, 0.3436, 0.8343], ["N", "2d", "1/3", "2/3", 0.5844]], "relaxed_in": "r²SCAN", "starting_structure": "a calculated one from the Open Quantum Materials Database"}, "ground_state": {"method": "r²SCAN", "program": "our DFT code", "energy_above_hull_meV_per_atom": 0, "magnetic_order": "none"}, "notes_on_the_results": {"notes": ["The highest energy at which Ba 5p holds most of the states is −10.22 eV, and the next band begins 1.35 eV above that.", "The rest of the states lies in shells that aren't named, such as most elements' outer s, or in no orbital, as between the atoms. At the conduction-band bottom it is so large that the named shells are a poor description. Most metals' empty p shells aren't projected on, so their neighbours' counts and shares take in part of that weight."]}, "run_times": {"this_property": ["Our DFT code, r²SCAN single point with density of states, 2 runs (23 atoms, 4×4×4 k-mesh, 9×9×9 k-mesh for the density of states): 28 to 29 s each on 16 vCPUs (AMD EPYC).", "Of these, the runs added for the analysis of the shells (methods run: r²SCAN) used 7.7 vCPU-minutes.", "Of these, the runs added for the analysis of the band edges (methods run: r²SCAN) used 7.5 vCPU-minutes.", "A calculation may also rest on runs that weren't added for it."]}}